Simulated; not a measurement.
{"formula": "ZnGeN2", "space_group": "Pna2_1", "property": "the band gap in LAK, TASK, mTASK or HLE17, semilocal stand-ins for a hybrid", "method": {"name": "a meta-GGA made for gaps, starting from the crystal as relaxed in r²SCAN", "program": "VASP 6.6.1", "settings": {"functional": "LAK"}, "run_in": "LAK", "in_general": "Each meta-GGA is self-consistent on the ground state's structure and magnetic order, without spin–orbit coupling. In our tests against measured gaps, mean errors for s–p semiconductors and wide-gap insulators were: TASK +0.1 and −0.5 eV, mTASK +0.4 and +0.5, LAK −0.2 and −2.4, HLE17 −0.3 and −1.7, and r²SCAN −0.6 and −2.5. All were low for oxides with empty d shells, and TASK averaged −0.7 in oxides and fluorides. VASP gives the levels, and our own scripts find the band edges. Any check in GPAW calls Libxc through a wrapper of our own for LAK and HLE17, and makes some of its PAW files afresh."}, "structure": {"cell": {"a": 5.447, "b": 6.425, "c": 5.188}, "sites": [["Zn", "4a", 0.0837, 0.1246, 0], ["Ge", "4a", 0.0767, 0.6254, 0.0008], ["N", "4a", 0.0661, 0.61, 0.3595], ["N", "4a", 0.0979, 0.1403, 0.3929]], "relaxed_in": "r²SCAN", "starting_structure": "a measured one from the Crystallography Open Database"}, "values": {"band_gap_in_LAK_in_eV": 2.63, "excess_of_the_least_direct_gap_over_the_band_gap_in_LAK_in_eV": 0}, "notes_on_the_results": {"notes": ["Band gap in LAK, by VASP, on the structure that r²SCAN gave: 2.63 eV, direct, at Γ.", "Band gap in r²SCAN itself, by our DFT code in the ground state: 2.30 eV, direct, at Γ."]}, "run_times": {"this_calculation": ["VASP, LAK ground state and band-edge search (16 atoms, 54 k-points): 4.3 min on 16 vCPUs (AMD EPYC)."]}}